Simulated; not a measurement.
{"formula": "C8H14O4", "space_group": "P1", "property": "effective masses", "method": {"name": "r²SCAN+rVV10 without spin–orbit coupling or phonons, as the bare bands' conductivity masses, averaged over each edge's carriers at 300 K", "program": "The DFT code and BoltzTraP2 26.3.1"}, "notes": ["A carrier's mass is the harmonic mean over directions.", "The distance to the next band is the least at one k-point, among the states within 0.1 eV of the edge.", "Coordinates of k are in the reciprocal axes of the conventional cell.", "The remaining notes are on the crystal's structure and ground state.", "In a crystal of molecules, the gap in r²SCAN+rVV10 was typically 35 to 45% narrower than by G₀W₀ in our tests."], "values": {"electron_mass_mₑ": 7.8, "electron_masses_by_direction_mₑ": {"at 4° from the normal to the ac plane": 5.6, "along a": 6.0, "at 5° from c": 25}, "electron_density_of_states_mass_mₑ": 7.7, "effective_density_of_conduction_states_at_300_K_per_cm3": 5.3e+20, "conduction_bottom_at": "zone-boundary point k = (0, 0.5, −0.5)", "distance_to_the_next_conduction_band_eV": 0.62, "hole_mass_mₑ": 6.8, "hole_masses_by_direction_mₑ": {"at 11° from [111]": 3.2, "at 4° from [01−1]": 12, "at 17° from a": 22}, "hole_density_of_states_mass_mₑ": 10, "effective_density_of_valence_states_at_300_K_per_cm3": 8.1e+20, "valence_top_at": "near k = (0.3, −0.04, 0.39)", "distance_to_the_next_valence_band_eV": 0.08}, "structure": {"cell": {"a": 5.622, "b": 6.106, "c": 6.42, "alpha": 93.11, "beta": 93.82, "gamma": 109.59}, "sites": [["C", "1a", 0, 0, 0], ["C", "1a", -0.0213, 0.8463, 0.1834], ["C", "1a", 0.1038, 0.2557, 0.0845], ["C", "1a", 0.2351, 0.899, 0.3076], ["C", "1a", 0.3637, 0.314, 0.2054], ["C", "1a", 0.3573, 0.1564, 0.3821], ["C", "1a", 0.6467, 0.7005, 0.7637], ["C", "1a", 0.7477, 0.9448, 0.8691], ["H", "1a", 0.1142, 0.3678, 0.9557], ["H", "1a", 0.1144, 0.8014, 0.8106], ["H", "1a", 0.2053, 0.1172, 0.6559], ["H", "1a", 0.2153, 0.7937, 0.4418], ["H", "1a", 0.3361, 0.4635, 0.6383], ["H", "1a", 0.3634, 0.8496, 0.2089], ["H", "1a", 0.4334, 0.4957, 0.2704], ["H", "1a", 0.5002, 0.2944, 0.0985], ["H", "1a", 0.5511, 0.1915, 0.4528], ["H", "1a", 0.6028, 0.9734, 0.9609], ["H", "1a", 0.7712, 0.0652, 0.7448], ["H", "1a", 0.8432, 0.8789, 0.2852], ["H", "1a", 0.9028, 0.6623, 0.1257], ["H", "1a", 0.9696, 0.2873, 0.1881], ["O", "1a", 0.1835, 0.9643, 0.867], ["O", "1a", 0.2123, 0.2177, 0.5383], ["O", "1a", 0.3999, 0.6288, 0.713], ["O", "1a", 0.7784, 0.5816, 0.7253]], "relaxed_in": "r²SCAN+rVV10", "starting_structure": "a measured one from the Crystallography Open Database"}, "ground_state": {"method": "r²SCAN+rVV10", "program": "dft", "energy_above_hull_meV_per_atom": 111, "magnetic_order": "none"}, "notes_on_the_results": {"notes": ["The remaining notes are on the crystal's structure and ground state.", "Its volume ends 7% smaller than in the measured structure from which it began. The calculation leaves out thermal and zero-point expansion."], "on_the_method": {"known_error": "We have no test on crystals of molecules or on bands as narrow as its electrons' and holes', whose masses depend strongly on the functional, and whose real carriers often hop as small polarons."}}, "run_times": {"this_property": ["r²SCAN+rVV10 single point with band energies, 6 runs (26 atoms, 48 k-points): from 6 s (bands at 1 k-point) to 17 s (bands at 320 k-points) on 16 vCPUs (AMD EPYC), summing to 69 s.", "BoltzTraP2, band interpolation and Boltzmann transport (26 atoms, 4 bands, 415 irreducible k-points): 7 s on 4 vCPUs (AMD EPYC).", "Together these used 19 vCPU-minutes."]}}